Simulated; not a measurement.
{"formula": "SrCaZn2Ga2", "space_group": "P-3m1", "property": "plasma frequency and Fermi velocity", "method": {"name": "r²SCAN", "program": "The DFT code and BoltzTraP2 26.3.1", "known_error": "In our tests on 28 metals, its plasma frequencies missed the measured ones by 13% in the median and were mostly too high, most of all in the magnets Fe and FeSn, at 1.7 and 2.6 times the measured."}, "notes": ["BoltzTraP2 interpolated the bands from 202 irreducible k-points. The sums over the Fermi surface are at 300 K, without spin–orbit coupling. The plasma frequency is Drude's, unscreened. All electrons are taken to have one mean free path λ, which isn't calculated. Correlations that make electrons heavier are left out."], "values": {"plasma_frequency_eV": 3.85, "rms_fermi_velocity_1e5_m_per_s": 6.71, "resistivity_times_mean_free_path_1e-16_ohm_m2": 23.5, "lowest_plasma_frequency_eV": 3.75, "highest_plasma_frequency_eV": 3.89, "resistivity_times_mean_free_path_along_best_axis_1e-16_ohm_m2": 23.2, "resistivity_times_mean_free_path_along_worst_axis_1e-16_ohm_m2": 23.6}, "structure": {"cell": {"a": 4.532, "c": 7.626}, "sites": [["Sr", "1a", 0, 0, 0], ["Ca", "1b", 0, 0, 0.5], ["Zn", "2d", "1/3", "2/3", 0.2943], ["Ga", "2d", "1/3", "2/3", 0.71]], "relaxed_in": "r²SCAN", "starting_structure": "a calculated one from the Alexandria database"}, "ground_state": {"method": "r²SCAN", "program": "dft", "energy_above_hull_meV_per_atom": 0, "magnetic_order": "none"}, "notes_on_the_results": {"notes": ["The plasma frequency is 3.89 eV in the ab plane and 3.75 along c, with a root mean square of 3.85. On their own k-mesh, these sums have 0.28 states per eV and atom at the Fermi level.", "The resistivity times λ is 23.6 × 10⁻¹⁶ Ω m² in the ab plane and 23.2 along c, with a harmonic mean of 23.5."]}, "run_times": {"this_property": ["r²SCAN single point with band energies, 2 runs (6 atoms, 375 k-points): 13 s (bands at 72 k-points) and 16 s (bands at 202 k-points) on 4 vCPUs (AMD EPYC).", "r²SCAN single point with band energies (6 atoms, 375 k-points, bands at 320 k-points): 7 s on 16 vCPUs (AMD EPYC).", "BoltzTraP2, band interpolation and Boltzmann transport, 2 runs (6 atoms, 6 bands): 7 s (72 irreducible k-points) and 9 s (202 irreducible k-points) on 4 vCPUs (AMD EPYC).", "Together these used 4.9 vCPU-minutes."]}}